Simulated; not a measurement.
{"formula": "Ba2CdBi2", "space_group": "Cmc2_1", "property": "relaxed structure and formation energy", "method": {"name": "r²SCAN+rVV10", "program": "our DFT code"}, "notes": ["A learned potential took the relaxation's first steps, and DFT finished it. No distortion of lower symmetry was looked for, except any that an order of spins or orbitals brings, so the crystal may be unstable against one.", "The hull is built from a list of measured and predicted phases of these elements, in the same method. Most of those were relaxed by a learned potential and then loosely by DFT, which in a few left the potential's cell as it was.", "Without spin–orbit coupling, which lowers free atoms of Tl, Pb, Bi and Po, the cohesive energy is too high.", "A label such as Ba1 counts that element's sites, in the structure's order.", "The formation energy is relative to bcc Ba, hcp Cd and rhombohedral Bi.", "Without spin–orbit coupling, the gap in r²SCAN+rVV10 of a compound of Pb, Bi or Po can be far wider than the real one, as it is in PbTe and Bi₂Te₃.", "With spin–orbit coupling a gap in r²SCAN+rVV10 is usually too narrow, so it needn't be nearer the real one than the gap without."], "caution": "Some of these results are doubtful; see the notes after them.", "values": {"formation_energy_eV_per_atom": -0.954, "energy_above_hull_meV_per_atom": 0, "cohesive_energy_eV_per_atom": 3.13, "band_gap_eV": 0.33, "gap_is_direct": true, "least_direct_gap_eV": 0.33, "density_g_per_cm3": 6.8, "volume_Å3_per_atom": 39.34, "magnetic_order": "none", "formation_energy_with_spin_orbit_eV_per_atom": -0.943, "band_gap_with_spin_orbit_eV": 0.0, "states_at_fermi_level_with_spin_orbit_per_eV_per_atom": null, "dimensions_of_bonding": 3, "is_polar": true, "nearest_neighbours_Å": {"Cd–Bi": 2.99, "Ba–Bi": 3.43}, "neighbours": {"Ba1": "5 Bi (1 at 3.43, 2 at 3.54 and 2 at 3.57 Å), 4 Cd (2 at 3.59 and 2 at 4.01 Å) and 3 Ba (1 at 4.33 and 2 at 4.34 Å) [1 more Bi at 4.20 Å]", "Ba2": "5 Bi (2 at 3.49, 1 at 3.51 and 2 at 3.63 Å), 3 Cd (1 at 4.06 and 2 at 4.29 Å) and 1 Ba at 4.33 Å", "Cd": "4 Bi (2 at 2.99, 1 at 3.11 and 1 at 3.15 Å) and 5 Ba (2 at 3.59, 2 at 4.01 and 1 at 4.06 Å)", "Bi1": "2 Cd at 2.99 Å (114° apart) and 4 Ba (1 at 3.43, 2 at 3.49 and 1 at 3.51 Å) [1 more Ba at 4.20 Å]", "Bi2": "2 Cd at 3.11 and 3.15 Å (120° apart) and 6 Ba (2 at 3.54, 2 at 3.57 and 2 at 3.63 Å)"}, "lowest_mixture_of_other_formulas": [{"formula": "Ba11Cd8Bi14", "space_group": "C2/m", "share_of_atoms": 0.54, "formation_energy_eV_per_atom": -0.831, "structure_is_from": "the Materials Project"}, {"formula": "Ba5Bi4", "space_group": "Cmce", "share_of_atoms": 0.385, "formation_energy_eV_per_atom": -1.187, "structure_is_by_analogy": true}, {"formula": "BaCd11", "space_group": "I4_1/amd", "share_of_atoms": 0.075, "formation_energy_eV_per_atom": -0.208, "structure_is_from": "the Materials Project"}], "energy_above_that_mixture_meV_per_atom": -33}, "structure": {"cell": {"a": 5.01, "b": 18.64, "c": 8.425}, "sites": [["Ba", "4a", 0, 0.0283, 0], ["Ba", "4a", 0, 0.2063, 0.3294], ["Cd", "4a", 0, 0.4091, 0.1545], ["Bi", "4a", 0, 0.1697, 0.7387], ["Bi", "4a", 0, 0.4335, 0.7894]], "relaxed_in": "r²SCAN+rVV10", "before_relaxation": {"source": "a calculated one, made by putting other elements into a structure from the Materials Project or the Crystallography Open Database and relaxing it with the learned potential PET-OMat", "space_group": "Cmc2_1", "cell": {"a": 5.044, "b": 18.875, "c": 8.722}, "sites": [["Ba", "4a", 0, 0.0304, 0], ["Ba", "4a", 0, 0.206, 0.3398], ["Cd", "4a", 0, 0.4104, 0.1541], ["Bi", "4a", 0, 0.17, 0.7362], ["Bi", "4a", 0, 0.4337, 0.7934]]}}, "notes_on_the_results": {"notes": ["The values with spin–orbit coupling rest on a further run, with no atom moved. All the others leave it out. In our tests on six compounds, our DFT code and VASP differed by 0.01 eV per atom on average in the coupling's effect on the formation energy. Its states at the Fermi level have no value with spin–orbit coupling, since the mesh of k-points doesn't resolve so few.", "With a gap as narrow as this crystal's, r²SCAN+rVV10 can put the wrong valley lowest, as it does in Ge.", "Another structure of this formula, one built by analogy with a form of Ba₂ZnBi₂, in space group Ibam, lies 6 meV per atom above the crystal.", "The relaxed crystal is itself among the listed phases, one built by analogy with a form of Ba₂CdAs₂.", "No moments survive from a start with parallel spins.", "The band gap is direct, at Γ.", "With spin–orbit coupling it has no gap, as the valence and conduction bands touch."], "on_the_method": {"known_error": "On compounds with a large volume per atom in our tests, it missed measured formation enthalpies by 0.06 eV per atom and volumes by 1.7% on average. Its competing phases and elements may have used any of our builds. Put on one zero, their energies agreed within 0.13 meV per atom in nine of ten, but about one magnetic run in fifty ended in another state."}}, "run_times": {"relaxation_and_ground_state": ["The learned potential PET-MAD, first guess at the structure, which DFT may not use (10 atoms): 12 s on 4 vCPUs (Intel Xeon).", "Our DFT code, r²SCAN+rVV10 single point, 5 runs (10 atoms): from 8 s (45 k-points, light settings) to 39 s (160 k-points) on 4 vCPUs, summing to 1.7 min.", "Our DFT code, r²SCAN+rVV10 relaxation (10 atoms, 48 k-points, 6 steps): 25 s on 4 vCPUs (Intel Xeon 6975P-C).", "Our DFT code, r²SCAN+rVV10 relaxation (10 atoms, 144 k-points, 2 steps): 3 s on one H100 GPU.", "Our DFT code, r²SCAN+rVV10 single point with band energies, 2 runs (10 atoms, 60 k-points): 42 s (bands at 9 k-points) and 75 s (bands at 102 k-points) on 4 vCPUs (Intel Xeon).", "Our DFT code, r²SCAN+rVV10+SOC single point with band energies (10 atoms, 45 k-points, bands at 10 k-points): 76 s on 4 vCPUs (Intel Xeon 6975P-C).", "Our DFT code, r²SCAN+rVV10+SOC single point with band energies (10 atoms, 45 k-points, with a search for the band edges over many further k-points): 20 s on 16 vCPUs (AMD EPYC).", "Our DFT code, r²SCAN+rVV10+SOC single point with density of states (10 atoms, 48 k-points, 384-point k-mesh for the density of states): 11 s on one H100 GPU.", "Together these used 27 vCPU-minutes and 14 s of an H100."]}}